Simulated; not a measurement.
{"formula": "YCoCuGe2", "space_group": "I-4m2", "property": "magnetic ground state among collinear orders", "method": {"name": "r²SCAN", "program": "dft", "known_error": "On metals of V to Ni other than oxides and halides in our tests, it told rightly whether a magnet has a net moment or is an antiferromagnet in 82 of 96, made strong magnets' net moments 14% too large on average, and gave moments to 13 of 22 that have no magnetic order. Its competing phases and elements may have used any of our builds. Put on one zero, their energies agreed within 0.13 meV per atom in nine of ten, but about one magnetic run in fifty ended in another state."}, "notes": ["The moments are spins alone, and a site's is that within a sphere whose radius is about 0.4 of its atom's shortest bond.", "Moments that are too large can reverse the polarisation's sign, as they do in iron.", "r²SCAN puts the magnetic metals Cr, Fe and Co too low in energy beside many of their compounds, so one that has been made can seem unstable, most of all where that element is among its competing phases.", "In our tests r²SCAN made most magnetic metals' net moments too large, a few by over half. A weak moment can be several times too large, and even a large one may not be real."], "caution": "Some of these results are doubtful; see the notes after them.", "values": {"magnetic_order": "ferromagnetic", "kind_of_order_is_decided_in_this_method": false, "net_moment_μB_per_formula_unit": 1.59, "magnetisation_T": 0.23, "site_moments_μB": {"Co": 1.49, "Cu": 0.07}, "spin_polarisation_at_fermi_level_percent": -9, "list_of_orders": [{"order": "parallel spins", "energy_meV_per_magnetic_atom": 0}, {"order": "spins opposed in none of the Co–Co pairs at 4.01 Å and half at 5.84 Å", "energy_meV_per_magnetic_atom": 10.3}, {"order": "spins opposed in all of the Co–Co pairs at 4.01 Å and half at 5.84 Å", "energy_meV_per_magnetic_atom": 20}, {"order": "spins opposed in none of the Co–Co pairs at 4.01 Å and all at 5.84 Å", "energy_meV_per_magnetic_atom": 24}]}, "structure": {"cell": {"a": 4.007, "c": 10.214}, "sites": [["Y", "2a", 0, 0, 0], ["Co", "2c", 0, 0.5, 0.25], ["Cu", "2d", 0, 0.5, 0.75], ["Ge", "4e", 0, 0, 0.378]], "relaxed_in": "r²SCAN", "starting_structure": "a calculated one from the Alexandria database"}, "ground_state": {"method": "r²SCAN", "program": "dft", "energy_above_hull_meV_per_atom": 25}, "notes_on_the_results": {"notes": ["By their coarse meshes of k-points, the list's energies can be several meV off.", "The polarisation is averaged over about 0.1 eV, and is negative since it favours the minority spin.", "The magnetic order is undecided, since the lowest states are too close to rank with confidence. One of them has opposed spins and no net moment, and the values are for another.", "This is the lowest state found from six collinear starts. The list's distances and energies, per Co, are from rougher runs with fewer k-points, on the structure relaxed from parallel spins. With the two compared states relaxed and with the full k-points, the best other state lies 1.1 meV per Co higher. The best other state turns over less often than the simplest orders do, as with two layers up and two down, or unevenly, as with one spin in four. Against parallel spins, the lowest of the simplest lies at +12.2 meV per Co with the full k-points. The list leaves out further states, from +49 up."]}}